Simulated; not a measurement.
{"formula": "Zr2Ni2AlSb", "space_group": "I-42d", "property": "Seebeck coefficient against doping and temperature", "of": {"carriers": "electrons"}, "method": {"name": "Boltzmann equation at a constant relaxation time, on r²SCAN's bands with spin–orbit coupling", "program": "The DFT code and BoltzTraP2 26.3.1", "known_error": "In our tests on 18 doped crystals with gaps under 1 eV in r²SCAN, it missed 76 measured coefficients by 24 μV/K in the median, and nine in ten by under 100."}, "notes": ["BoltzTraP2 interpolated the bands from 165 k-points that symmetry leaves distinct, and misses further points near the edges by about 1 meV.", "In an intermetallic compound of a transition metal, HSE06 can make the gap far too wide.", "Each mass is that of one parabolic band with as many electrons and the same conductivity or Seebeck coefficient. Those are of the electrons alone, and count the undoped crystal's own among them.", "The values without an axis are for grains of all orientations side by side.", "While one sign of carrier conducts, the coefficient depends on how the relaxation time changes with energy, and not on its length. The second set of values has scattering in proportion to the density of states, which in doped crystals missed measurements by more, nearly always falling short, and sometimes had the wrong sign.", "The highest power factor is sought among the dopings of 10¹⁷ to 10²¹ per cm³ that give the coefficient the carriers' own sign, and leave the Fermi level within 0.5 eV of the gap.", "Doping only moves the Fermi level in the static crystal's bands, which is crude at 10²¹ per cm³. Phonon drag and polarons are left out, and whether the crystal can be so doped or so heated isn't calculated.", "The remaining notes are on the crystal's structure and ground state.", "In an intermetallic compound, boride, carbide or silicide of a transition metal, the gap in r²SCAN can be too wide as well as too narrow."], "caution": "Some of these results are doubtful; see the notes after them.", "structure": {"cell": {"a": 6.022, "c": 12.049}, "sites": [["Zr", "8c", 0, 0, 0.244], ["Ni", "8d", 0.2454, 0.25, 0.125], ["Al", "4a", 0, 0, 0], ["Sb", "4b", 0, 0, 0.5]], "relaxed_in": "r²SCAN", "starting_structure": "a calculated one from the Open Quantum Materials Database"}, "values": {"net_doping_per_cm3": [1e+18, 1e+19, 1e+20, 1e+21], "seebeck_coefficient_microvolt_per_K": {"300 K": [-574, -377, -190, -50], "600 K": [-565, -462, -268, -98], "900 K": [-327, -386, -314, -136]}, "seebeck_coefficient_with_scattering_by_density_of_states_microvolt_per_K": {"300 K": [-489, -297, -142, -30], "600 K": [-572, -408, -220, -65], "900 K": [-422, -406, -268, -96]}, "seebeck_coefficient_by_axis_microvolt_per_K": {"a": {"300 K": [-566, -370, -187, -54], "600 K": [-539, -461, -269, -103], "900 K": [-286, -366, -316, -141]}, "c": {"300 K": [-590, -392, -196, -43], "600 K": [-621, -462, -266, -89], "900 K": [-423, -430, -308, -126]}}, "conductivity_over_relaxation_time_1e18_per_ohm_m_s": {"300 K": [0.04, 0.4, 3.9, 36], "600 K": [0.049, 0.38, 3.8, 34], "900 K": [0.45, 0.63, 3.6, 33]}, "conductivity_over_relaxation_time_by_axis_1e18_per_ohm_m_s": {"a": {"300 K": [0.041, 0.41, 3.9, 36], "600 K": [0.05, 0.38, 3.7, 35], "900 K": [0.48, 0.65, 3.6, 34]}, "c": {"300 K": [0.038, 0.38, 4.0, 36], "600 K": [0.048, 0.38, 3.8, 33], "900 K": [0.4, 0.59, 3.5, 31]}}, "undoped_seebeck_coefficient_microvolt_per_K": {"600 K": -384, "900 K": -316}, "undoped_seebeck_coefficient_with_scattering_by_density_of_states_microvolt_per_K": {"600 K": -583, "900 K": -423}, "undoped_seebeck_coefficient_by_axis_microvolt_per_K": {"a": {"600 K": -296, "900 K": -273}, "c": {"600 K": -607, "900 K": -420}}, "undoped_conductivity_over_relaxation_time_1e18_per_ohm_m_s": {"600 K": 0.026, "900 K": 0.44}, "undoped_conductivity_over_relaxation_time_by_axis_1e18_per_ohm_m_s": {"a": {"600 K": 0.028, "900 K": 0.46}, "c": {"600 K": 0.022, "900 K": 0.38}}, "undoped_carriers_of_each_sign_per_cm3": {"600 K": 5.5e+17, "900 K": 1e+19}, "fermi_level_above_the_conduction_band_bottom_eV": {"300 K": [-0.1, -0.04, 0.04, 0.2], "600 K": [-0.25, -0.14, -0.01, 0.18], "900 K": [-0.26, -0.23, -0.08, 0.16]}, "conductivity_mass_in_electron_masses": {"300 K": [0.7, 0.7, 0.71, 0.79], "600 K": [0.74, 0.74, 0.75, 0.82], "900 K": [0.79, 0.79, 0.79, 0.85]}, "seebeck_mass_in_electron_masses": {"300 K": [1.9, 1.9, 1.9, 1.7], "600 K": [1.8, 1.8, 1.8, 1.8], "900 K": [1.8, 1.8, 1.8, 1.8]}, "highest_power_factor_over_relaxation_time_1e10_W_per_m_K2_s": {"300 K": 15, "600 K": 37, "900 K": 62}, "doping_at_that_power_factor_per_cm3": {"300 K": 2e+20, "600 K": 4e+20, "900 K": 8e+20}, "seebeck_coefficient_at_that_power_factor_microvolt_per_K": {"300 K": -142, "600 K": -151, "900 K": -149}, "gap_of_these_bands_eV": 0.67}, "ground_state": {"method": "r²SCAN", "program": "dft", "energy_above_hull_meV_per_atom": 0, "magnetic_order": "none"}, "notes_on_the_results": {"notes": ["The undoped crystal's own electrons and holes change the coefficient by 10 μV/K or more up to 10¹⁸ per cm³ at 600 K and up to 10¹⁹ at 900 K, and the second set's often at heavier doping and lower temperature too. Those values hang on the gap, and on giving electrons and holes the same relaxation time. HSE06 gives these bands a gap of 0.71 eV.", "The bands have a gap of 0.67 eV, against a gap of 0.68 eV without spin–orbit coupling.", "Within 0.3 eV of their bottom, the conduction bands have minima at Γ (one valley) and at the zone-boundary point k = (0, 0, 1) (one valley, shared by 2 bands, 0.02 eV higher). Here k is in the reciprocal axes of the conventional cell. Valleys with a barrier of under 15 meV between them count as one.", "The undoped values hang on the gap, and the coefficient above all on the assumption that electrons and holes have the same relaxation time. At 300 K the gap is too wide for the sums to give them."]}, "run_times": {"this_property": ["r²SCAN+SOC single point with band energies, 3 runs (12 atoms, 5×5×5 k-mesh): from 24 s (bands at 27 k-points) to 55 s (bands at 76 k-points) on 16 vCPUs (AMD EPYC), summing to 2.2 min.", "BoltzTraP2, band interpolation and Boltzmann transport (12 atoms, 26 bands, 165 irreducible k-points): 7 s on 4 vCPUs (AMD EPYC).", "BoltzTraP2, band interpolation and search for valleys (12 atoms, 26 bands, 165 irreducible k-points): 3 s on 4 vCPUs (AMD EPYC).", "Together these used 36 vCPU-minutes."]}}